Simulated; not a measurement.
{"material": "amorphous As₄₄Ge₂₂Se₃₄", "nominal_atomic_percent": {"As": 44.0, "Ge": 22.0, "Se": 34.0}, "how_its_cells_were_made": "A learned potential (a NEP) cooled 6 melts of about 100 atoms (starting temperature 1200 K) at 0.7 K/ps, under 0.3 GPa, and another, PET-MAD, annealed them. VASP, in r²SCAN+rVV10 without spin, then relaxed each glass's atoms and volume at 0 K. The melts were cooled under a load, which was chosen to bring six trial glasses near their measured densities. So fast a quench leaves more disorder than a real glass has, and the composition may really crystallise or unmix.", "cells": 6, "density": {"method": "The volume that VASP's r²SCAN+rVV10 gave after the learned potential's quench.", "known_error": "It was about 4% under the measured density in 32 chalcogenide glasses and films.", "g_per_cm3": 4.58}, "thermal_conductivity": {"method": "Calculated by the harmonic theory of Allen and Feldman, in r²SCAN+rVV10 without spin, by our plane-wave PAW DFT code. That relaxed each cell's atoms again at its volume, to 0.003 eV/Å, and found its force constants by perturbation theory, at 300 eV and Γ. They were interpolated to 4×4×4 wavevectors, with the long-ranged forces of the Born charges. Those forces are left out in cells 2 and 5, where the filled and empty levels at that k-point, which may be a defect's, lie within 0.5 eV, and the levels there are smeared by 0.05 eV. A mode's diffusivity sums its couplings to the others by the heat flux, and we gave that sum's delta function a Gaussian's standard deviation of 0.44 to 0.45 meV, which is four spacings of the lower half of the modes. The modes have Bose–Einstein statistics, and the structure is frozen at every temperature. Anharmonicity, the long free paths of sound waves, any electrons' heat and a film's interfaces are left out.", "known_error": "It usually reads low, and it failed its check on changes. For about 35 chalcogenide glasses and films at room temperature, it gave a median of about 0.75 of the measured value, and 0.6 to 1.15 for eight in ten. Most bulk selenides read about 0.7, as did Ge₂Sb₂Te₅, the best-measured film, while one laboratory's films and two Te-rich glasses mostly read high. It followed the changes among bulk Ge–Ga–Se glasses, but among like tellurides it did worse than assuming none. Other temperatures are unchecked, and many such glasses soften or crystallise below 600 K.", "numerical_tests": "In tests on about ten chalcogenide cells, another k-point moved the value at 300 K by up to 4%, and the recommended 500 eV by about 1% at most. Leaving out the Born charges' forces lowered it by 2 to 6%. VASP's force constants, with our own sum, gave 7% more in one cell. Twice the atoms moved GeSe₂'s by −1 ± 3%.", "at_300_k_w_per_m_k": 0.167, "its_standard_error_over_the_cells": 0.007, "by_cell_at_300_k_w_per_m_k": {"1": 0.173, "2": 0.171, "3": 0.194, "4": 0.146, "5": 0.156, "6": 0.163}, "thermal_diffusivity_at_300_k_mm2_per_s": 0.117, "by_temperature_w_per_m_k": {"100 K": 0.149, "150 K": 0.159, "200 K": 0.163, "250 K": 0.166, "300 K": 0.167, "400 K": 0.168, "500 K": 0.169, "600 K": 0.169}}, "minimum_thermal_conductivity": {"method": "Cahill and Pohl's formula, for comparison, with the speeds of sound from Voigt's averages of VASP's r²SCAN+rVV10 elastic constants. For those a learned potential proposed how the ions follow a strain.", "known_error": "It reads high. For about 35 chalcogenides, the value at 300 K was a median 1.3 times the measured one, and 1.1 to 2.1 for eight in ten. Such cells' Young's moduli average about 14% under the measured ones, so the speeds are probably a little low.", "longitudinal_and_transverse_speeds_km_per_s": [2.62, 1.47], "at_300_k_w_per_m_k": 0.33, "at_high_temperature_w_per_m_k": 0.34}, "thermodynamics": {"method": "Our harmonic sums over the same r²SCAN+rVV10 modes of our DFT code, at constant volume.", "known_error": "They weren't checked against measurements. They leave out anharmonicity, expansion, the glass transition and the configurational entropy.", "heat_capacity_j_per_g_k": {"100 K": 0.219, "150 K": 0.267, "200 K": 0.291, "250 K": 0.303, "300 K": 0.311, "400 K": 0.319, "500 K": 0.322, "600 K": 0.324}, "vibrational_entropy_at_300_k_j_per_k_and_mole_of_atoms": 38.5, "zero_point_energy_mev_per_atom": 28.6}, "vibrations": {"method": "Our sums over the same harmonic r²SCAN+rVV10 modes and Allen–Feldman diffusivities of our DFT code, with the cells pooled. A participation ratio is 1 where all atoms share a mode's energy equally.", "known_error": "They weren't checked against measurements. In four cells of various glasses, VASP's wavenumbers agreed within about 5 cm⁻¹ (root mean square). So small a cell describes the lowest band poorly, and overstates a localised mode's participation ratio.", "columns": ["per cent of the modes", "their mean diffusivity in mm²/s", "per cent of the conductivity at 300 K", "their mean participation ratio at Γ", "per cent of the infrared intensity at Γ, by the Born charges of cells 1, 3, 4 and 6"], "by_wavenumber_per_cm": {"0 to 20": [1.3, 0.647, 7.8, 0.32, 0.3], "20 to 40": [6.5, 0.343, 20.0, 0.47, 1.6], "40 to 60": [8.9, 0.254, 20.3, 0.45, 1.9], "60 to 80": [9.8, 0.198, 17.4, 0.47, 2.7], "80 to 100": [10.0, 0.148, 13.2, 0.47, 3.7], "100 to 120": [8.3, 0.109, 8.0, 0.44, 4.3], "120 to 140": [6.1, 0.072, 3.9, 0.36, 3.6], "140 to 160": [2.4, 0.023, 0.5, 0.15, 2.2], "160 to 180": [3.3, 0.02, 0.6, 0.12, 5.4], "180 to 200": [4.8, 0.024, 1.0, 0.14, 4.7], "200 to 220": [6.5, 0.019, 1.0, 0.13, 10.9], "220 to 240": [9.2, 0.026, 2.0, 0.19, 16.1], "240 to 260": [9.8, 0.029, 2.3, 0.21, 19.0], "260 to 280": [7.4, 0.028, 1.6, 0.16, 13.9], "280 to 300": [4.4, 0.016, 0.6, 0.09, 7.0], "300 to 320": [1.0, 0.006, 0.0, 0.04, 2.6], "320 to 340": [0.1, 0.0, 0.0, 0.03, 0.0]}}, "dielectric_response": {"method": "Perturbation theory in r²SCAN+rVV10 by our DFT code, on one shifted k-point, with the ions' part from the harmonic modes at Γ. One soft mode can dominate that part in a cell, so these are medians over cells 1, 3, 4 and 6.", "known_error": "These weren't checked against measurements, and defect levels in a quenched cell's gap can inflate them. In 99 chalcogenide cells the electronic constant was a median 6% above that of a method in VASP, and the static one 9%. In cells 1, 3, 4 and 6, the program warned that the k-points may be too few for this response.", "electronic_dielectric_constant": 10.1, "static_dielectric_constant": 15.0, "mean_born_charges_e": {"As": 0.16, "Ge": 2.0, "Se": -1.51}}, "run_times": ["r²SCAN+rVV10 relaxation, perturbation theory with a field and Allen–Feldman sums in our DFT code, 4 runs (100 atoms): 959 to 1,090 s each on 16 vCPUs (AMD EPYC).", "r²SCAN+rVV10 relaxation, perturbation theory and Allen–Feldman sums in our DFT code, 2 runs (100 atoms): 772 to 797 s each on 16 vCPUs (AMD EPYC)."]}